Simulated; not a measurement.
{"formula": "Ti2Ta3W2", "space_group": "C2/m", "property": "relaxed structure and formation energy", "method": {"name": "r²SCAN", "program": "dft", "known_error": "On alloys and other crystals with few anions or none in our tests, it missed measured formation enthalpies by 0.05 eV per atom and volumes by 1.5% on average. Its competing phases and elements may have used any of our builds. Put on one zero, their energies agreed within 0.13 meV per atom in nine of ten, but about one magnetic run in fifty ended in another state."}, "notes": ["A learned potential took the relaxation's first steps, and DFT finished it. No distortion of lower symmetry was looked for, except any that an order of spins or orbitals brings, so the crystal may be unstable against one.", "The values with spin–orbit coupling rest on a further run, with no atom moved. All the others leave it out.", "The hull is built from a list of measured and predicted phases of these elements, in the same method. Most of those were relaxed by a learned potential and then loosely by DFT, which in a few left the potential's cell as it was.", "In our tests the cohesive energies of 22 transition metals missed by 0.4 eV per atom on average, and a compound carries its elements' errors in proportion.", "The states at the Fermi level are averaged over about 0.1 eV.", "A label such as Ta1 counts that element's sites, in the structure's order.", "The formation energy is relative to ω-Ti (lower in r²SCAN than its usual form), bcc Ta and bcc W.", "Our list of phases has no other structure of this formula, so none was compared."], "values": {"formation_energy_eV_per_atom": 0.005, "energy_above_hull_meV_per_atom": 69, "cohesive_energy_eV_per_atom": 7.02, "band_gap_eV": 0.0, "states_at_fermi_level_per_eV_per_atom": 1.15, "unenhanced_sommerfeld_coefficient_mJ_per_K2_per_mol_of_atoms": 2.71, "density_g_per_cm3": 14.02, "volume_Å3_per_atom": 17.03, "magnetic_order": "none", "formation_energy_with_spin_orbit_eV_per_atom": 0.005, "band_gap_with_spin_orbit_eV": 0.0, "states_at_fermi_level_with_spin_orbit_per_eV_per_atom": 1.15, "dimensions_of_bonding": 3, "is_polar": false, "nearest_neighbours_Å": {"W–W": 2.73, "Ti–W": 2.75, "Ta–W": 2.76}, "neighbours": {"Ti": "4 W (2 at 2.75, 1 at 3.18 and 1 at 3.39 Å), 7 Ta at 2.85 to 3.06 Å and 3 Ti at 3.24 Å", "Ta1": "6 W (4 at 2.76 and 2 at 3.23 Å), 4 Ti at 2.90 Å and 4 Ta (2 at 3.14 and 2 at 3.24 Å)", "Ta2": "3 W (2 at 2.78 and 1 at 3.40 Å), 6 Ta at 2.82 to 3.41 Å and 5 Ti (2 at 2.85, 2 at 2.86 and 1 at 3.06 Å)", "W": "4 W (2 at 2.73 and 2 at 3.24 Å), 4 Ti (2 at 2.75, 1 at 3.18 and 1 at 3.39 Å) and 6 Ta (4 at 2.76 to 2.78 and 2 at 3.23 to 3.40 Å)"}, "lowest_mixture_of_other_formulas": [{"formula": "Ta2W", "space_group": "I4/mmm", "share_of_atoms": 0.429, "formation_energy_eV_per_atom": -0.079, "structure_is_from": "Alexandria"}, {"formula": "TaW", "space_group": "Imma", "share_of_atoms": 0.286, "formation_energy_eV_per_atom": -0.107, "structure_is_from": "OQMD"}, {"formula": "Ti", "share_of_atoms": 0.286}], "energy_above_that_mixture_meV_per_atom": 69}, "structure": {"cell": {"a": 10.205, "b": 3.238, "c": 7.309, "beta": 99.21}, "sites": [["Ti", "4i", 0.4184, 0, 0.2911], ["Ta", "2a", 0, 0, 0], ["Ta", "4i", 0.1453, 0, 0.4125], ["W", "4i", 0.2866, 0, 0.8664]], "relaxed_in": "r²SCAN", "before_relaxation": {"source": "a calculated one from the Alexandria database", "space_group": "C2/m", "cell": {"a": 10.254, "b": 3.244, "c": 7.324, "beta": 99.17}, "sites": [["Ti", "4i", 0.4197, 0, 0.29], ["Ta", "2a", 0, 0, 0], ["Ta", "4i", 0.1449, 0, 0.4149], ["W", "4i", 0.2862, 0, 0.8657]]}}, "notes_on_the_results": {"notes": ["No lower state came from starting with parallel or opposed spins."]}, "run_times": {"relaxation_and_ground_state": ["The learned potential PET-MAD, first guess at the structure, which DFT may not use (7 atoms): 14 s on 4 vCPUs (AMD EPYC).", "r²SCAN single point, 14 runs (7 atoms): from 10 s (324 k-points, light settings) to 32 s (324 k-points, spin-polarised, light settings) on 4 vCPUs (AMD EPYC), summing to 5.0 min.", "r²SCAN single point, 5 runs: from 11 s (7 atoms, 768 k-points) to 30 s (14 atoms, 162 k-points, spin-polarised, light settings) on 16 vCPUs (AMD EPYC), summing to 93 s.", "r²SCAN relaxation, 2 runs (7 atoms): 13 s (400 k-points, 7 steps) and 16 s (768 k-points, 5 steps) on 16 vCPUs (AMD EPYC).", "r²SCAN single point with band energies (7 atoms, 384 k-points, bands at 482 k-points): 12 s on 16 vCPUs (AMD EPYC).", "r²SCAN single point with density of states (7 atoms, 162 k-points, 1,296-point k-mesh for the density of states): 10 s on 16 vCPUs (AMD EPYC).", "r²SCAN+SOC single point with density of states (7 atoms, 162 k-points, 1,296-point k-mesh for the density of states): 25 s on 16 vCPUs (AMD EPYC).", "Together these used 66 vCPU-minutes."]}}